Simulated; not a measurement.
{"formula": "La2CuFeO6", "space_group": "R-3", "property": "phonon spectrum", "method": {"name": "harmonic phonons by finite displacements in r²SCAN+U", "program": "The DFT code for the forces and phonopy 4.13 for the interpolation, with our own scripts for the force constants and sums", "known_error": "In our tests of r²SCAN on magnetic insulators, mostly with a U, the highest optical frequency at Γ, without any longitudinal shift, was typically 1% from the measured one and at worst 35% (17 crystals), and the entropy, which lacks the spins' part, up to 22% too low (4)."}, "notes": ["The force constants are from frozen waves at 4 distinct wavevectors, on a superlattice that is at least 10 Å across.", "The sums over the modes are given whether or not the crystal survives to each temperature, and leave out anharmonicity, thermal expansion and the spins' part.", "The forces are those of its calculated ferrimagnetic order at 0 K.", "An instability between the calculated wavevectors could be missed, as could a weak one to a uniform strain.", "The Debye temperature is that of a Debye spectrum with the same mean frequency, and can lie far from the usual one, which rests on the sound waves.", "The dispersion's lines are in the reciprocal axes of the conventional cell, and run from Γ up to the wave that doubles the primitive cell. A point with * is interpolated, which is least sure for the lowest branches, and can make a real mode imaginary. Without the LO–TO splitting, its longitudinal modes may be too low at ζ = 0, and any interpolated point is less sure.", "Wavevectors q are in the reciprocal axes of the conventional cell.", "The remaining notes are on the crystal's structure and ground state.", "r²SCAN+U can choose the wrong magnetic order, or give one to a crystal that really has none."], "caution": "Some of these results are doubtful; see the notes after them.", "structure": {"cell": {"a": 5.543, "c": 13.299}, "sites": [["La", "6c", 0, 0, 0.2495], ["Cu", "3a", 0, 0, 0], ["Fe", "3b", 0, 0, 0.5], ["O", "18f", 0.0015, 0.4397, 0.2499]], "relaxed_in": "r²SCAN+U (U = 2.5 eV on Fe)", "starting_structure": "a calculated one, made by putting other elements into a structure from the Materials Project or the Crystallography Open Database and relaxing it with the learned potential PET-OMat"}, "values": {"has_imaginary_modes": false, "highest_frequency_cm-1": 633, "optical_frequencies_at_gamma_cm-1": [36, 36, 114, 119, 156, 156, 164, 164, 241, 241, 270, 296, 307, 307, 309, 336, 336, 362, 377, 413, 413, 449, 449, 536, 569, 569, 621], "frequencies_at_zone_boundary_cm-1": {"q = (0, 1/2, 1)": [60, 77, 99, 103, 118, 122, 164, 170, 182, 215, 227, 236, 253, 282, 292, 294, 311, 333, 341, 345, 368, 382, 443, 476, 482, 534, 536, 545, 559, 581], "q = (1/2, 0, 1/2)": [75, 84, 95, 104, 110, 118, 145, 148, 171, 173, 234, 243, 243, 250, 282, 285, 320, 326, 333, 338, 377, 387, 473, 482, 496, 497, 505, 509, 623, 624], "q = (0, 0, 3/2)": [98, 98, 103, 103, 106, 120, 187, 187, 189, 189, 241, 248, 279, 279, 282, 282, 305, 312, 376, 376, 385, 385, 425, 428, 504, 504, 506, 506, 612, 613]}, "dispersion_cm-1": {"(ζ, 0, 0)": {"ζ = 0": [0, 0, 0, 36, 36, 114, 119, 156, 156, 164, 164, 241, 241, 270, 296, 307, 307, 309, 336, 336, 362, 377, 413, 413, 449, 449, 536, 569, 569, 621], "ζ = 3/4*": [89, 92, 99, 104, 118, 129, 165, 170, 179, 185, 205, 251, 257, 267, 286, 301, 312, 325, 340, 358, 364, 392, 443, 463, 474, 497, 508, 551, 583, 620], "ζ = 3/2": [60, 77, 99, 103, 118, 122, 164, 170, 182, 215, 227, 236, 253, 282, 292, 294, 311, 333, 341, 345, 368, 382, 443, 476, 482, 534, 536, 545, 559, 581]}, "(ζ, ζ, 0)": {"ζ = 0": [0, 0, 0, 36, 36, 114, 119, 156, 156, 164, 164, 241, 241, 270, 296, 307, 307, 309, 336, 336, 362, 377, 413, 413, 449, 449, 536, 569, 569, 621], "ζ = 1/3*": [70, 84, 92, 100, 117, 130, 160, 174, 183, 199, 220, 230, 244, 258, 283, 305, 312, 326, 334, 350, 374, 380, 473, 481, 488, 492, 517, 546, 590, 610], "ζ = 1/2": [60, 77, 99, 103, 118, 122, 164, 170, 182, 215, 227, 236, 253, 282, 292, 294, 311, 333, 341, 345, 368, 382, 443, 476, 482, 534, 536, 545, 559, 581]}, "(0, 0, ζ)": {"ζ = 0": [0, 0, 0, 36, 36, 114, 119, 156, 156, 164, 164, 241, 241, 270, 296, 307, 307, 309, 336, 336, 362, 377, 413, 413, 449, 449, 536, 569, 569, 621], "ζ = 3/4*": [72, 72, 95, 95, 105, 110, 166, 166, 169, 171, 171, 259, 259, 273, 293, 296, 296, 342, 346, 346, 364, 408, 409, 409, 463, 463, 551, 551, 564, 627], "ζ = 3/2": [98, 98, 103, 103, 106, 120, 187, 187, 189, 189, 241, 248, 279, 279, 282, 282, 305, 312, 376, 376, 385, 385, 425, 428, 504, 504, 506, 506, 612, 613]}}, "density_of_states": {"bin_width_cm-1": 40, "percent_of_modes": [0, 4, 13, 6, 10, 6, 8, 10, 9, 7, 2, 7, 6, 5, 4, 3]}, "mean_frequency_cm-1": 302, "mean_frequency_by_element_cm-1": {"La": 122, "Cu": 260, "Fe": 276, "O": 372}, "debye_temperature_of_the_mean_frequency_K": 578, "widest_gap_cm-1": 0, "zero_point_energy_meV_per_atom": 56.1, "vibrational_free_energy_meV_per_atom": {"50 K": 56, "100 K": 54, "200 K": 43, "298 K": 24, "600 K": -73, "1000 K": -257}, "vibrational_entropy_J_per_K_mol_atoms": {"50 K": 1.6, "100 K": 5.8, "200 K": 14.9, "298 K": 22.4, "600 K": 38.0, "1000 K": 50.3}, "isochoric_heat_capacity_J_per_K_mol_atoms": {"50 K": 3.6, "100 K": 9.2, "200 K": 16.9, "298 K": 20.4, "600 K": 23.6, "1000 K": 24.5}, "isochoric_specific_heat_at_298_K_J_per_g_K": 0.414, "mean_on_site_force_constant_N_per_m": {"La": 157, "Cu": 287, "Fe": 285, "O": 151}, "rms_displacement_along_one_axis_at_298_K_Å": {"La": 0.074, "Cu": 0.056, "Fe": 0.059, "O": 0.093}, "rms_displacement_along_one_axis_at_0_K_Å": {"La": 0.034, "Cu": 0.034, "Fe": 0.036, "O": 0.06}, "rms_displacement_by_axis_at_298_K_Å": {"La": {"c": 0.078, "perpendicular to c": 0.072}, "Cu": {"c": 0.057, "perpendicular to c": 0.056}, "Fe": {"c": 0.059, "perpendicular to c": 0.059}, "O": {"c": 0.101, "perpendicular to c": 0.088}}}, "ground_state": {"method": "r²SCAN+U", "program": "dft", "energy_above_hull_meV_per_atom": 0, "magnetic_order": "ferrimagnetic"}, "notes_on_the_results": {"notes": ["No Born charges could be had, so the LO–TO splitting is left out near Γ, and the top of each band of modes may be too low. So may the highest frequency, and any gap between the bands may be too wide or not be real.", "The zone's boundary is listed only where a wave doubles the cell. The softest mode there has 74% of its kinetic energy on La and 26% on O. O moves furthest.", "The spectrum has no gap wider than 6 cm⁻¹.", "The remaining notes are on the crystal's structure and ground state.", "The crystal has moments on Cu, which has no U, and in our tests on such compounds the gap in r²SCAN+U was typically a third of HSE06's."]}, "run_times": {"this_property": ["r²SCAN+U single point, 51 runs (spin-polarised): from 14 s (10 atoms, 8×8×8 k-mesh) to 86 s (20 atoms, 256 k-points) on 16 vCPUs (AMD EPYC), summing to 56 min.", "PBEsol+U single point, 12 runs (10 atoms, spin-polarised): from 5 s (50 k-points, light settings) to 20 s (80 k-points) on 4 vCPUs, summing to 2.4 min.", "PBEsol+U single point (10 atoms, 9×9×9 k-mesh, spin-polarised): 13 s on 16 vCPUs (AMD EPYC).", "PBEsol+U search for the lowest filling of the orbitals, 2 runs (10 atoms, 3×3×3 k-mesh, spin-polarised, light settings): 4 to 8 s each on 4 vCPUs.", "PBEsol+U relaxation, 2 runs (10 atoms, spin-polarised): 11 s (7×7×7 k-mesh, 2 steps) and 13 s (162 k-points, 6 steps) on 16 vCPUs (AMD EPYC).", "PBEsol+U single point with band energies, 6 runs (10 atoms, 9×9×9 k-mesh, spin-polarised): from 11 s (bands at 15 k-points) to 23 s (bands at 585 k-points) on 16 vCPUs (AMD EPYC), summing to 99 s.", "phonopy, phonon spectrum and thermal properties from given force constants (10 atoms): 2 s on 4 vCPUs (AMD EPYC).", "phonopy, phonon density of states from given force constants (10 atoms): 2 s on 4 vCPUs (AMD EPYC).", "phonopy, phonon dispersion from given force constants (10 atoms): 2 s on 4 vCPUs (AMD EPYC).", "Together these used 16 vCPU-hours."]}}